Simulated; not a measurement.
{"fragment": "CH3CH2CH2", "formula": "C3H7", "face": "Rh(211)", "about": "Part of a network of reactions for the thermal atomic layer deposition of Rh on itself. The slab was cut from the crystal at rev-vdW-DF2's lattice (a = 3.811 Å), and is 8.4 Å thick, with its lowest 50% of atoms held. It has (111) terraces three atoms wide, between (100) steps. In rev-vdW-DF2's tests of this slab with Cl, CO and an adatom, a finer k-mesh than the energies' moved an energy of adsorption by up to 0.02 eV (1.3%), a wider cell (where the site was the same) by 0.006 eV (0.4%), and more held layers by 0.03 eV (1.7%), where the percentages are of those energies' mean size. The clean slab has no moment in rev-vdW-DF2, but r²SCAN+rVV10 has a magnetic state that is 2 meV an atom lower, which isn't used.", "method": "Plane-wave PAW DFT. rev-vdW-DF2 made the structures and vibrations, from starts that learned potentials proposed, and r²SCAN+rVV10, optB88-vdW and RPBE are single points on those structures. optB88-vdW is close kin to rev-vdW-DF2, so their agreement shows little, and RPBE has no dispersion, so it binds large fragments too weakly. A star marks what is adsorbed. Each fragment is alone in its cell on a clean face, where a film that grows is crowded and rough. Energies are electronic, with no zero-point energy unless they say so. The slab is Rh72, with its lowest 36 atoms held, in a cell of 1.07 nm² by 25 Å, with a dipole correction. Its k-mesh is 2×2 shifted for structures and 3×3 for energies, which are extrapolated from a Gaussian smearing of 0.2 eV. Each energy had a search for lower electronic states. rev-vdW-DF2's also tested for a magnet, and the other methods have spin only where it found one. Free molecules and solids were relaxed in rev-vdW-DF2 too, in cells and meshes of their own, and each method has one cutoff for them and the slab. Atoms count as bonded within 1.22 times the sum of their covalent radii plus 0.1 Å, and hollows of different stacking aren't told apart. Wavenumbers are with the slab held still, so by the reduced mass the stretch of a bond to one of its atoms is too low, by up to about half where that atom is much the lighter.", "search": "The learned potential PET-MAD relaxed 112 starts, which were made by docking it at random sites. It then tried 64 changes to the lowest. Another learned potential relaxed 144 more starts. DFT relaxed 5 of the proposed structures.", "known_errors": ["Against 9 binding energies of H, O and small molecules on Ru, Rh and Ir, derived from measurements, the mean absolute error was 0.33 eV (29% of the mean size) in rev-vdW-DF2, 0.49 (43%) in r²SCAN+rVV10, 0.33 (29%) in optB88-vdW and 0.29 (25%) in RPBE. In rev-vdW-DF2, all of them were too strong. RPBE's error is mostly that of NH₃ and two alkanes, which it binds too weakly or not at all. In rev-vdW-DF2, 7 differences between them of over 0.2 eV (0.61 on average) were 25% off, and 100% had the right sign. So rev-vdW-DF2 missed our pass mark (0.2 eV and 25%, with differences under 50% off and 85% right in sign). Trends between faces are barely tested. No measured case had a halogen, a precursor or a large ligand, or was on Mo or a compound.", "A random 75 early fragments were searched again, about three times as hard and from another seed. In rev-vdW-DF2 that found a state over 0.1 eV lower (3% of a mean formation energy) in 6 of them, by at most 0.8 eV. The larger ones among them had had about 50 to 65 starts on PET-MAD, where later ones have 112."], "formation_energy_eV": {"reaction": "3 CH4(g) → CH3CH2CH2* + 2.5 H2(g)", "rev-vdW-DF2": 1.11, "r²SCAN+rVV10": 1.13, "optB88-vdW": 1.11, "RPBE": 2.22, "range": "1.11 eV, 80% of their mean size (0.02 eV without RPBE)", "signs": "agree"}, "in_rev-vdW-DF2": {"bonded": "C to 2 Rh; H to 1 Rh", "bonds_to_the_slab_Å": {"C1–Rh(s)": [2.1, 2.32], "H3–Rh(s)": [1.89]}, "own_bonds_Å": {"C1–H3": 1.17, "C1–C4": 1.52, "C4–C7": 1.53}, "bader_charge_e": -0.14, "bader_charges_e": {"C1": -0.21, "C4": 0.06, "C7": 0.02}, "work_function_eV": {"clean": 5.15, "with_it": 4.77}, "d_band_centre_of_the_bonded_atoms_when_clean_eV": -1.6, "largest_move_of_a_slab_atom_Å": 0.07, "wavenumbers_cm-1": "43 66 93 144 192 256 389 402 548 745 855 902 1006 1037 1116 1170 1243 1296 1353 1373 1409 1432 1436 2283 2874 2885 2906 2914 2975 3000", "poses_and_their_eV_above_it_on_the_structures_mesh": [["C to 2 Rh; H to 1 Rh", 0.0], ["C to 2 Rh; H to 1 Rh", 0.04], ["C to 1 Rh; H to 1 Rh", 0.11]], "structure_Å": "C1 0.00 0.00 1.76; H2 -0.09 -0.92 2.38; H3 -1.08 0.43 1.88; C4 0.99 1.01 2.33; H5 0.56 1.41 3.28; H6 1.07 1.87 1.65; C7 2.37 0.42 2.61; H8 2.85 0.09 1.68; H9 3.03 1.17 3.08; H10 2.31 -0.45 3.28; Rh(s) -1.40 0.65 0.03; Rh(s) 0.64 -1.04 0.04"}, "run_times": ["a search for a fragment's poses with the learned potential PET-MAD (82 atoms): 507 s on 16 vCPUs (AMD EPYC).", "relaxations with a learned potential, and not DFT (82 atoms): 21 s on one shared H100.", "rev-vdW-DF2 relaxation of a slab, 6 runs (72 to 82 atoms): 34 to 511 s each on 16 vCPUs (AMD EPYC, Intel Xeon).", "rev-vdW-DF2 single point on a slab, with a search for lower electronic states, 3 runs (72 to 82 atoms): 25 to 499 s each on 16 vCPUs (AMD EPYC, Intel Xeon).", "r²SCAN+rVV10 single point on a slab, with a search for lower electronic states, 2 runs (72 to 82 atoms): 122 to 510 s each on 16 vCPUs (AMD EPYC, Intel Xeon).", "optB88-vdW single point on a slab, with a search for lower electronic states, 2 runs (72 to 82 atoms): 38 to 66 s each on 16 vCPUs (AMD EPYC).", "RPBE single point on a slab, with a search for lower electronic states, 2 runs (72 to 82 atoms): 29 to 72 s each on 16 vCPUs (AMD EPYC, Intel Xeon).", "rev-vdW-DF2 force constants of an adsorbate by finite differences in the DFT code, 2 runs (82 atoms): 833 to 987 s each on 16 vCPUs (AMD EPYC, Intel Xeon)."]}